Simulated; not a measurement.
{"formula": "C8H8HoNO9", "space_group": "P-1", "property": "orbital make-up of the electronic states", "method": {"name": "r²SCAN+rVV10, with Löwdin's projections of the states", "program": "our DFT code", "known_error": "In our tests on 61 crystals, our DFT code and VASP agreed within 0.05 eV on a centre and 1 point on a share nine times in ten, but another choice of orbitals often changes a share by 10 to 60% of itself, and typically moves a centre by 0.1 eV, or by 0.3 for an early metal's d and 0.7 for a metal's p."}, "notes": ["Our DFT code projects the states on free atoms' orbitals, made orthogonal by Löwdin's method, and our own script averages over energy, so counts and shares are approximate.", "A shell's centre is the mean energy of the middle 80% of its filled states, over all its element's atoms, and its marks are the means around their 10% and 90% points. Its count includes its share of the bonds, so a formally empty shell has one too.", "Energies are from the valence-band top, and states are counted down to −12 eV. A shell may have gaps between its marks, so its centre is a mean and needn't be a level. Weight in a distant band can pull a mark far out, and the centre too.", "The shares of the highest filled and the lowest empty state are means over any states that are degenerate with them. Those within 0.3 eV can differ, since a flatter band nearby can outweigh that state.", "The rest of the states lies in shells that aren't named, such as most elements' outer s, or in no orbital, as between the atoms. Most metals' empty p shells aren't projected on, so their neighbours' counts and shares take in part of that weight.", "The d shell of Ho is wide enough to take in part of the neighbours' states, so its weight in the filled states can be too high.", "The remaining notes are on the crystal's structure and ground state.", "Ho is calculated as trivalent, with its 4f electrons held in the core, so their moment and levels are left out. Its PAW file is pslibrary's, regenerated with an added f projector that was set by agreement with VASP.", "The gap in r²SCAN+rVV10 is usually too narrow, but the 4f levels that are left out, above all Pr's and Tb's, can really lie inside a wide gap, and make the real one narrower still."], "caution": "Some of these results are doubtful; see the notes after them.", "values": {"filled_shells": {"N 2p": {"electrons_per_atom": 3.4, "centre_eV": -6.91, "lower_mark_eV": -11.4, "upper_mark_eV": -3.0}, "H 1s": {"electrons_per_atom": 0.5, "centre_eV": -6.89, "lower_mark_eV": -10.1, "upper_mark_eV": -4.0}, "Ho 5d": {"electrons_per_atom": 1.2, "centre_eV": -4.48, "lower_mark_eV": -8.0, "upper_mark_eV": -1.4}, "C 2p": {"electrons_per_atom": 2.4, "centre_eV": -5.82, "lower_mark_eV": -10.7, "upper_mark_eV": -1.3}, "O 2p": {"electrons_per_atom": 4.8, "centre_eV": -3.7, "lower_mark_eV": -7.7, "upper_mark_eV": -1.1}}, "shares_within_0.3_eV_of_the_valence_band_top_percent": {"C 2p": 55, "O 2p": 41, "N 2p": 1, "Ho 5d": 1, "the rest": 2}, "shares_within_0.3_eV_of_the_conduction_band_bottom_percent": {"C 2p": 74, "O 2p": 11, "N 2p": 10, "Ho 5d": 1, "the rest": 3}, "shares_of_the_highest_filled_state_percent": {"C 2p": 50, "O 2p": 46, "N 2p": 1, "Ho 5d": 1, "the rest": 2}, "shares_of_the_lowest_empty_state_percent": {"C 2p": 74, "O 2p": 10, "N 2p": 10, "Ho 5d": 2, "the rest": 4}}, "structure": {"cell": {"a": 7.67, "b": 7.867, "c": 9.34, "alpha": 110.76, "beta": 96.71, "gamma": 94.25}, "sites": [["N", "2i", 0.0023, 0.2005, 0.379], ["H", "2i", -0.0186, 0.635, 0.3903], ["H", "2i", 0.0156, 0.9671, 0.8512], ["H", "2i", 0.1169, 0.2766, 0.3728], ["H", "2i", 0.2842, 0.0474, 0.0998], ["H", "2i", 0.333, 0.948, 0.2159], ["H", "2i", 0.3367, 0.6727, 0.8779], ["H", "2i", 0.4162, 0.069, 0.5953], ["H", "2i", 0.4687, 0.7988, 0.8262], ["Ho", "2i", 0.3582, 0.5273, 0.1927], ["C", "2i", 0.0461, 0.5418, 0.9487], ["C", "2i", 0.057, 0.7503, 0.4846], ["C", "2i", 0.0755, 0.9394, 0.7476], ["C", "2i", 0.212, 0.8447, 0.4672], ["C", "2i", 0.2272, 0.0408, 0.7392], ["C", "2i", 0.2964, 0.992, 0.6012], ["C", "2i", 0.3074, 0.2033, 0.8794], ["C", "2i", 0.4216, 0.427, 0.4875], ["O", "2i", 0.0446, 0.4551, 0.1697], ["O", "2i", 0.2082, 0.5999, 0.9941], ["O", "2i", 0.2442, 0.2274, 1.003], ["O", "2i", 0.2714, 0.7984, 0.3354], ["O", "2i", 0.2993, 0.4081, 0.3768], ["O", "2i", 0.3804, 0.0048, 0.149], ["O", "2i", 0.4248, 0.341, 0.5754], ["O", "2i", 0.4203, 0.6723, 0.8058], ["O", "2i", 0.4278, 0.3148, 0.8704]], "relaxed_in": "r²SCAN+rVV10", "starting_structure": "a measured one from the Crystallography Open Database"}, "ground_state": {"method": "r²SCAN+rVV10", "program": "our DFT code", "energy_above_hull_meV_per_atom": 131, "magnetic_order_without_4f_moments": "none"}, "notes_on_the_results": {"notes": ["What a shell has below the lowest energy that is counted, as in the 2s bands of N, O and F, is left out, so its count can be short. That limit may run through a band here, so the marks and centres of N 2p, H 1s and C 2p may depend on it."]}, "run_times": {"this_property": ["Our DFT code, r²SCAN+rVV10 single point with density of states (54 atoms, 48 k-points, 448-point k-mesh for the density of states): 3.0 min on 16 vCPUs (AMD EPYC)."]}}